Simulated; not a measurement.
{"formula": "RbTlSiTeSe2", "space_group": "C2/m", "property": "relaxed structure and formation energy", "method": {"name": "r²SCAN+rVV10", "program": "our DFT code"}, "notes": ["A learned potential took the relaxation's first steps, and DFT finished it. No distortion of lower symmetry was looked for, except any that an order of spins or orbitals brings, so the crystal may be unstable against one.", "The values with spin–orbit coupling rest on a further run, with no atom moved. All the others leave it out. In our tests on six compounds, our DFT code and VASP differed by 0.01 eV per atom on average in the coupling's effect on the formation energy.", "The hull is built from a list of measured and predicted phases of these elements, in the same method. Most of those were relaxed by a learned potential and then loosely by DFT, which in a few left the potential's cell as it was.", "Without spin–orbit coupling, which lowers free atoms of Tl, Pb, Bi and Po, the cohesive energy is too high.", "A label such as Se1 counts that element's sites, in the structure's order.", "Our list of phases has no other structure of this formula, so none was compared.", "The gap in r²SCAN+rVV10 is typically 20 to 30% too narrow, by our tests."], "structure": {"cell": {"a": 13.272, "b": 7.273, "c": 9.677, "beta": 122.07}, "sites": [["Rb", "4i", 0.1877, 0, 0.8227], ["Tl", "4i", 0.394, 0, 0.6015], ["Si", "4i", 0.1246, 0, 0.1985], ["Te", "4g", 0, 0.2576, 0], ["Se", "4i", 0.1172, 0, 0.4231], ["Se", "4i", 0.3085, 0, 0.2425]], "relaxed_in": "r²SCAN+rVV10", "before_relaxation": {"source": "a calculated one from the Open Quantum Materials Database", "space_group": "C2/m", "cell": {"a": 13.806, "b": 7.358, "c": 10.004, "beta": 123.83}, "sites": [["Rb", "4i", 0.1844, 0, 0.8199], ["Tl", "4i", 0.3959, 0, 0.6016], ["Si", "4i", 0.125, 0, 0.197], ["Te", "4g", 0, 0.2582, 0], ["Se", "4i", 0.122, 0, 0.4197], ["Se", "4i", 0.305, 0, 0.2425]]}}, "values": {"formation_energy_eV_per_atom": -0.721, "energy_above_hull_meV_per_atom": 43, "cohesive_energy_eV_per_atom": 3.37, "band_gap_eV": 1.35, "gap_is_direct": false, "least_direct_gap_eV": 1.44, "density_g_per_cm3": 5.06, "volume_Å3_per_atom": 32.98, "magnetic_order": "none", "formation_energy_with_spin_orbit_eV_per_atom": -0.696, "band_gap_with_spin_orbit_eV": 1.3, "least_direct_gap_with_spin_orbit_eV": 1.39, "dimensions_of_bonding": 3, "is_polar": false, "nearest_neighbours_Å": {"Si–Se": 2.23, "Si–Te": 2.56, "Tl–Se": 3.03, "Rb–Se": 3.44}, "neighbours": {"Rb": "5 Se at 3.44 to 3.70 Å, 4 Te (2 at 3.96 and 2 at 4.15 Å) and 2 Si at 4.04 and 4.14 Å", "Tl": "3 Se (1 at 3.03, 1 at 3.12 and 1 at 3.40 Å) [TlSe₃, flat, with angles of 76, 99 and 174°; 2 more Se at 3.64 Å]", "Si": "2 Se at 2.23 and 2.24 Å (115° apart) and 2 Te at 2.56 Å [SiSe₂Te₂ tetrahedron, angles 94 to 115°]", "Te": "2 Si at 2.56 Å (86° apart) and 4 Rb (2 at 3.96 and 2 at 4.15 Å)", "Se1": "1 Si at 2.23 Å, 1 Tl at 3.12 Å and 2 Rb at 3.44 and 3.46 Å", "Se2": "1 Si at 2.24 Å, 2 Tl at 3.03 and 3.40 Å and 3 Rb (1 at 3.49 and 2 at 3.70 Å)"}, "shortest_distances_of_other_pairs_Å": {"Si–Si": 3.49, "Tl–Si": 3.63, "Tl–Te": 3.77}, "lowest_mixture_of_other_formulas": [{"formula": "Rb2Si2Se5", "space_group": "C2/c", "share_of_atoms": 0.477, "formation_energy_eV_per_atom": -0.971, "structure_is_from": "the Materials Project"}, {"formula": "Tl3SiTe3", "space_group": "P-1", "share_of_atoms": 0.212, "formation_energy_eV_per_atom": -0.309, "structure_is_from": "the Materials Project"}, {"formula": "Rb2SiSe3", "space_group": "C2/m", "share_of_atoms": 0.136, "formation_energy_eV_per_atom": -1.146, "structure_is_by_analogy": true}, {"formula": "Tl5Te3", "space_group": "I4/mcm", "share_of_atoms": 0.121, "formation_energy_eV_per_atom": -0.338, "structure_is_from": "the Materials Project"}, {"formula": "Rb2SiTe4", "space_group": "P2_1/c", "share_of_atoms": 0.053, "formation_energy_eV_per_atom": -0.715, "structure_is_by_analogy": true}], "energy_above_that_mixture_meV_per_atom": 43}, "notes_on_the_results": {"notes": ["Through its 3 Se, Tl shares edges with 1 Tl and 1 Si, and a corner with 1 Si. Through its 2 Te and 2 Se, Si shares edges with 1 Tl and 1 Si, and a corner with 1 Tl. That count leaves out Rb.", "The formation energy is relative to bcc Rb, hcp Tl, diamond Si, trigonal Te and trigonal Se.", "No moments survive from a start with parallel spins.", "The band gap is indirect, from Γ to a point near k = (0, 0, 0.33). At their nearest, the two edges' k-points lie 0.26 Å⁻¹ apart. The least direct gap lies at a point near k = (0.03, 0, −0.25). Here k is in the reciprocal axes of the conventional cell."], "on_the_method": {"known_error": "On compounds with a large volume per atom in our tests, it missed measured formation enthalpies by 0.06 eV per atom and volumes by 1.7% on average. Its competing phases and elements may have used any of our builds. Put on one zero, their energies agreed within 0.13 meV per atom in nine of ten, but about one magnetic run in fifty ended in another state."}}, "run_times": {"relaxation_and_ground_state": ["The learned potential PET-MAD, first guess at the structure, which DFT may not use (12 atoms): 13 s on 4 vCPUs (AMD EPYC).", "Our DFT code, r²SCAN+rVV10 single point, 2 runs (12 atoms): 4 s (18 k-points) and 11 s (30 k-points, spin-polarised) on 4 vCPUs (AMD EPYC).", "Our DFT code, r²SCAN+rVV10 single point (12 atoms, 100 k-points): 9 s on 16 vCPUs (Intel Xeon).", "Our DFT code, r²SCAN+rVV10 relaxation (12 atoms, 30 k-points, 8 steps): 8 s on 16 vCPUs (AMD EPYC).", "Our DFT code, r²SCAN+rVV10 single point with band energies, 2 runs (12 atoms, 30 k-points): 13 s (bands at 32 k-points) and 15 s (bands at 72 k-points) on 16 vCPUs (Intel Xeon).", "Our DFT code, r²SCAN+rVV10 single point with band energies, 2 runs (12 atoms, 30 k-points, bands at 11 k-points): 7 s each on 4 vCPUs (AMD EPYC).", "Our DFT code, r²SCAN+rVV10+SOC single point with band energies (12 atoms, 18 k-points, bands at 13 k-points): 8 s on 16 vCPUs (AMD EPYC).", "Together these used 17 vCPU-minutes."]}}